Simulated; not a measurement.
{"molecule": "WS", "what": "The cross section and rate for the ionisation of tungsten monosulfide by electrons, with its polarisability, in the gas", "formula": "SW", "about": "Each species is calculated as one molecule in vacuum, in its lowest form found. Molecules are chosen to fill series, and some have never been made.", "series": ["The ions of MS, in the gas", "The ions of WX (X doubly bound), in the gas", "The ions of WOₙS, in the gas", "The ions of WSₙ, in the gas", "The ions of WSFₙ, in the gas", "The ions of WSClₙ, in the gas"], "method": {"structure": "The lowest form found of the neutral, a triplet, from starts that the learned potential OrbMol-v2 proposed. It was relaxed in ωB97X-D3(BJ), in PySCF.", "cross_section": "The binary-encounter-Bethe (BEB) model of Kim and Rudd (Phys. Rev. A 50, 3954), a formula with no fitted constant, on the binding and kinetic energies of Hartree–Fock orbitals from PySCF 2.15.1. Those are in def2-TZVP. The level with the largest share (68%) of the orbital that ωB97X-D3(BJ)'s ion lacks is moved to ωB97M-V's vertical ionisation energy, as is any that lies above that, and the others keep Hartree–Fock's energies, which are often too deep. The rates depend strongly on those levels, so they're rougher than the peak. It's the total over all the ions that a collision gives, but leaves out excitation followed by autoionisation. Orbitals of like energies are listed together. Atoms beyond Ne have that basis uncontracted, and SBKJC core potentials, after Huo and Kim (Chem. Phys. Lett. 319, 576). Ionisation from those cores is left out.", "on_G₀W₀'s_levels": "The same sum, on ωB97X-D3(BJ)'s orbitals in that basis, with their binding energies from PySCF's G₀W₀ (density-fitted, by analytic continuation), and with no level moved. Each estimates a band of the photoelectron spectrum, without spin–orbit coupling, though beyond about 20 eV a real band often breaks up into satellites. Levels that DFT puts deeper than 40 eV only keep DFT's energies, and are marked so. A level's make-up is Löwdin's, in the free atoms' orbitals. Each spin has levels of its own, which only roughly stand for the ion's multiplets.", "dipole_and_polarisability": "ωB97M-V without its VV10 term, in PySCF, with all electrons in x2c-TZVPPall and diffuse functions. The polarisability is the electronic part alone, from the dipole in small static fields."}, "checks_against_measurements": ["On 1 measured peak cross section of a transition metal's compound, BEB on Hartree–Fock's levels is off by 0.30 Å² (2.0%), but that is too few to judge. BEB on G₀W₀'s levels is off by 9.7%.", "The rates, and the cross sections away from the peak, aren't checked.", "On 23 measured first photoelectron bands of transition metals' compounds (mostly closed shells), G₀W₀ is off by a mean of 0.25 eV (2.6%) and at most 0.7 eV, which passes the limit of 5% that was set beforehand. Their deeper levels aren't checked.", "On 16 measured polarisabilities (of hydrides, halides, three metallocenes and OsO4), ωB97M-V is off by a mean of 0.31 Å³ (3.6%), which passes the limit of 6% that was set beforehand, as do its trends. It had no case like this one, so this counts as unchecked."], "doubts": ["Some of these results are doubtful; see the notes after them."], "vertical_ionisation_energy_eV": {"ωB97M-V": 7.65, "PBE0-D3(BJ)": 7.3, "r²SCAN-D4": 7.15, "B2GP-PLYP-D3(BJ)": 7.54, "CCSD(T)": 7.54}, "Hartree–Fock_orbitals_[binding_eV,kinetic_eV,electrons]": [[6.7, 10.1, 1, "moved to the ionisation energy"], [10.0, 23.5, 1], [11.2, 25.0, 2], [11.3, 45.7, 2], [11.9, 19.5, 2], [12.8, 25.3, 1], [13.0, 31.4, 1], [23.8, 16.2, 1], [25.8, 15.2, 1], [51.3, 51.3, 2], [53.3, 49.4, 1], [56.8, 49.1, 3], [93.1, 37.1, 1], [96.3, 36.1, 1]], "BEB_cross_section_Å²": {"8 eV": 0.0798, "10 eV": 0.538, "12 eV": 1.24, "15 eV": 2.96, "20 eV": 5.22, "30 eV": 7.61, "50 eV": 8.95, "70 eV": 8.92, "100 eV": 8.31, "200 eV": 6.27, "500 eV": 3.57, "1000 eV": 2.14}, "its_peak": {"eV": 58, "Å²": 9.01}, "BEB_rate_coefficient_for_Maxwellian_electrons_m³_per_s": {"kT = 2 eV": {"value": 7.2e-16, "with_the_methods'_highest_and_lowest_ionisation_energies": [7.2e-16, 9.4e-16]}, "kT = 3 eV": {"value": 4.2e-15, "with_the_methods'_highest_and_lowest_ionisation_energies": [4.2e-15, 5e-15]}, "kT = 5 eV": {"value": 2.1e-14, "with_the_methods'_highest_and_lowest_ionisation_energies": [2.1e-14, 2.3e-14]}, "kT = 10 eV": {"value": 8.4e-14, "with_the_methods'_highest_and_lowest_ionisation_energies": [8.4e-14, 8.8e-14]}}, "on_G₀W₀'s_levels": {"G₀W₀_levels_[binding_eV,kinetic_eV,electrons,make-up]": [[7.0, 17.2, 1, "76% W 6s, 21% W 5d"], [8.3, 44.1, 2, "99% W 5d"], [8.6, 22.0, 1, "64% W 6s, 30% W 5d"], [10.8, 21.2, 2, "77% S 3p, 22% W 5d"], [10.9, 23.5, 2, "65% S 3p, 33% W 5d"], [11.8, 28.3, 2, "66% S 3p, 22% W 5d"], [20.9, 15.3, 2, "84% S 3s"], [47.6, 50.7, 2, "100% W 5p", "DFT's"], [49.7, 49.6, 4, "98% W 5p", "DFT's"], [84.8, 37.2, 2, "99% W 5s", "DFT's"]], "BEB_cross_section_Å²": {"8 eV": 0.222, "10 eV": 1.13, "12 eV": 2.37, "15 eV": 4.52, "20 eV": 7.05, "30 eV": 9.76, "50 eV": 11.1, "70 eV": 10.9, "100 eV": 10.1, "200 eV": 7.49, "500 eV": 4.2, "1000 eV": 2.5}, "its_peak": {"eV": 55, "Å²": 11.1}, "BEB_rate_coefficient_for_Maxwellian_electrons_m³_per_s": {"kT = 2 eV": 1.3e-15, "kT = 3 eV": 6.9e-15, "kT = 5 eV": 3e-14, "kT = 10 eV": 1.1e-13}, "agreement": "Its first level, at 7.01 eV, is 5% below ωB97M-V's vertical ionisation energy without its spin–orbit shift. Its peak is 23% above that on Hartree–Fock's levels, and its rate at kT = 3 eV is 63% above theirs."}, "in_ωB97M-V": {"dipole_moment_D": 2.26, "mean_polarisability_Å³": 13.8}, "atoms_in_ωB97X-D3(BJ)_Å": "W 0.000 0.000 0.000; S -1.981 -0.266 -0.464", "notes_on_the_results": {"doubts": ["The spin–orbit shift, which is only rough for a transition metal's ions, is 0.26 eV for the vertical ionisation energy.", "The methods disagree on the spin of WS: the quintet is lower in PBE0-D3(BJ) and r²SCAN-D4, by up to 0.31 eV. The relaxed WS is taken as the triplet in every method.", "The methods disagree on the spin of WS: the singlet is lower in r²SCAN-D4, by up to 0.03 eV. The relaxed WS is taken as the triplet in every method.", "In the reference determinant of B2GP-PLYP-D3(BJ), WS is a mixture of spins (⟨S²⟩ is 2.35, against 2.00 for a pure triplet), which makes B2GP-PLYP-D3(BJ) less sure.", "In the reference determinant of B2GP-PLYP-D3(BJ), WS⁺ at the neutral's structure is a mixture of spins (⟨S²⟩ is 4.11, against 3.75 for a pure quartet), which makes B2GP-PLYP-D3(BJ) less sure."]}, "run_times": ["ωB97X-D3(BJ) relaxations of a neutral species, with its vibrations, and its single points in four functionals and with spin–orbit coupling, and its ions at that structure, its Hartree–Fock orbitals and its dipole in small fields, in PySCF (2 atoms): 610 s on 4 vCPUs (AMD EPYC).", "ωB97X-D3(BJ) single points of a neutral and its cation, with the neutral's Hartree–Fock orbitals and G0W0 levels, in PySCF (2 atoms): 24 s on 4 vCPUs (AMD EPYC)."]}